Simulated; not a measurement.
{"formula": "MgHg2Se3", "space_group": "Imm2", "property": "self-trapping of a carrier as a small polaron", "of": {"carrier": "hole"}, "method": {"name": "r²SCAN+rVV10 supercell at one k-point, searched from several distortions in PBEsol, with the carrier's self-interaction avoided by taking its energy from an orbital of the distorted, neutral cell and its forces from a run with a twentieth of it, and corrected for the cell's size", "program": "VASP 6.6.1, with our DFT code for the permittivities, and pydefect 0.10.1 for the correction", "known_error": "In 34 cases in oxides and halides, of which only three were free holes, it agreed with measurement on whether a carrier traps itself."}, "notes": ["The values leave out spin–orbit coupling."], "caution": "Some of these results are doubtful; see the notes after them.", "structure": {"cell": {"a": 4.314, "b": 12.865, "c": 6.041}, "sites": [["Mg", "2a", 0, 0, 0], ["Hg", "4d", 0, 0.3343, 0.0058], ["Se", "2b", 0, 0.5, 0.2712], ["Se", "4d", 0, 0.1619, 0.2479]], "relaxed_in": "r²SCAN+rVV10", "starting_structure": "a calculated one from the Alexandria database"}, "values": {"trapping_energy_eV": 0.0}, "ground_state": {"method": "r²SCAN+rVV10", "program": "our DFT code", "energy_above_hull_meV_per_atom": 36, "magnetic_order": "none"}, "notes_on_the_results": {"notes": ["The supercell has 48 atoms, and its images lie 10.5 Å apart. In that cell, at one mean-value k-point, away from Γ, VASP relaxed four starting distortions with PBEsol, in which none bound the hole, and then the likeliest of them with r²SCAN+rVV10. In r²SCAN+rVV10, at that k-point, the undistorted cell's highest filled orbital is 75% on Se and 24% on Hg, counting only what lies within spheres about the atoms.", "No self-trapped hole was found. Held on a single Se (one with 2 Hg and 2 Mg neighbours), it costs 0.41 eV more than a free hole at the valence-band top, and is on the verge of spreading out. So the trapping energy is given as 0. A large polaron, wider than the cell, isn't ruled out.", "A starting distortion around a single atom was calculated for Se and Hg, and for no other element. The valence-band top is mixed with Hg's 5d levels, which r²SCAN+rVV10 puts too high. That favours a free hole, so a hole that would trap itself may have been missed.", "The remaining notes are on the crystal's structure and ground state.", "In r²SCAN+rVV10, a gap as narrow as this crystal's is often half the real one, or less."]}, "run_times": {"this_property": ["Our DFT code, r²SCAN single point, 2 runs (6 atoms): 7 s (72 k-points) and 12 s (240 k-points) on 4 vCPUs (Intel Xeon 6975P-C).", "Our DFT code, r²SCAN single point with band energies, 2 runs (6 atoms, 135 k-points): 13 s (bands at 4 k-points) and 34 s (bands at 136 k-points) on 4 vCPUs.", "Our DFT code, r²SCAN DFPT permittivity and Born charges with their ground state (6 atoms, 48 k-points): 3.3 min on 4 vCPUs (Intel Xeon 6975P-C).", "Our DFT code, r²SCAN DFPT Γ-point phonons with their ground state (6 atoms, 48 k-points): 7.2 min on 4 vCPUs (AMD EPYC).", "pydefect, finite-size charge corrections: 3 s on 4 vCPUs (AMD EPYC)."]}}